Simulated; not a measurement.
{"formula": "Hg2Ga2I7", "space_group": "P1", "property": "plasma frequency and Fermi velocity", "method": {"name": "r²SCAN+rVV10", "program": "The DFT code and BoltzTraP2 26.3.1", "known_error": "In our tests on 28 metals, its plasma frequencies missed the measured ones by 13% in the median and were mostly too high, most of all in the magnets Fe and FeSn, at 1.7 and 2.6 times the measured."}, "notes": ["BoltzTraP2 interpolated the bands from 722 irreducible k-points. The sums over the Fermi surface are at 300 K, without spin–orbit coupling. The plasma frequency is Drude's, unscreened. All electrons are taken to have one mean free path λ, which isn't calculated. Correlations that make electrons heavier are left out."], "caution": "The crystal's structure or ground state is in some doubt; see the notes after the results.", "values": {"plasma_frequency_eV": 1.43, "rms_fermi_velocity_1e5_m_per_s": 3.79, "resistivity_times_mean_free_path_1e-16_ohm_m2": 93.7, "lowest_plasma_frequency_eV": 0.55, "highest_plasma_frequency_eV": 2.08, "resistivity_times_mean_free_path_along_best_axis_1e-16_ohm_m2": 44.1, "resistivity_times_mean_free_path_along_worst_axis_1e-16_ohm_m2": 622}, "structure": {"cell": {"a": 7.972, "b": 7.388, "c": 7.38, "alpha": 95.81, "beta": 83.28, "gamma": 86.12}, "sites": [["Hg", "1a", 0, 0, 0], ["Hg", "1a", 0.2288, 0.7951, 0.1776], ["Ga", "1a", 0.488, 0.2577, 0.7052], ["Ga", "1a", 0.8523, 0.5003, 0.3719], ["I", "1a", 0.1144, 0.393, 0.1312], ["I", "1a", 0.254, 0.0839, 0.5786], ["I", "1a", 0.4299, 0.5979, 0.7314], ["I", "1a", 0.5772, 0.115, 0.9827], ["I", "1a", 0.6386, 0.6646, 0.2055], ["I", "1a", 0.7666, 0.1742, 0.4596], ["I", "1a", 0.9403, 0.6777, 0.6502]], "relaxed_in": "r²SCAN+rVV10", "starting_structure": "a calculated one from the Alexandria database"}, "ground_state": {"method": "r²SCAN+rVV10", "program": "dft", "energy_above_hull_meV_per_atom": 82, "magnetic_order": "none"}, "notes_on_the_results": {"notes": ["The plasma frequency is 2.08 eV at 3° from b, 1.23 at 14° from [101] and 0.55 at 19° from [10−1], with a root mean square of 1.43. On their own k-mesh, these sums have 0.21 states per eV and atom at the Fermi level.", "The resistivity times λ is 44.1 × 10⁻¹⁶ Ω m² along b, 130 at 13° from [101] and 622 at 19° from [10−1], with a harmonic mean of 93.7.", "The remaining notes are on the crystal's structure and ground state.", "The crystal's relaxation moved far from the starting structure."]}, "run_times": {"this_property": ["r²SCAN+rVV10 single point with band energies, 5 runs (11 atoms, 120 k-points): from 54 s (bands at 101 k-points) to 4.0 min (bands at 722 k-points) on 16 vCPUs (Intel Xeon), summing to 9.0 min.", "BoltzTraP2, band interpolation and Boltzmann transport, 3 runs (11 atoms, 1 band): from 1 s (101 irreducible k-points) to 2 s (722 irreducible k-points) on 4 vCPUs (AMD EPYC), summing to 4 s.", "Together these used 2.4 vCPU-hours."]}}